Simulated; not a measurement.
{"formula": "CsLuCdTe3", "space_group": "Cmcm", "property": "large polarons", "method": {"name": "r²SCAN+rVV10, by Fröhlich's model and Feynman's solution of it, from the band masses, the Born charges and the vibrations at Γ, with the response to a field in r²SCAN", "program": "dft", "known_error": "In our tests on six simple semiconductors and halides, the electrons' coupling lay within 20% of the value that follows from measurements in five (listed by Devreese, arXiv:cond-mat/0004497) and was half of it in CuCl (whose measured phonon we took from memory), and holes, edges of d or f bands and compounds of Pb, Bi or Po weren't tested."}, "notes": ["Spin–orbit coupling is left out. Where an edge is made of the levels of Te, other than s levels, it can change that carrier's mass severalfold, and the other values change with the mass.", "Masses are in electron masses, at the polar phonons' energy from each band edge, and α is the Fröhlich coupling. The model leaves out short-range forces, which can trap a carrier whatever its α.", "Here k is in the reciprocal vectors of the cell that is given.", "The remaining notes are on the crystal's structure and ground state.", "The gap in r²SCAN+rVV10 is typically 20 to 30% too narrow, by our tests.", "With spin–orbit coupling a gap in r²SCAN+rVV10 is usually too narrow, so it needn't be nearer the real one than the gap without."], "structure": {"cell": {"a": 4.438, "b": 16.738, "c": 11.662}, "sites": [["Cs", "4c", 0, 0.2507, 0.25], ["Lu", "4a", 0, 0, 0], ["Cd", "4c", 0, 0.5422, 0.25], ["Te", "4c", 0, 0.9365, 0.25], ["Te", "8f", 0, 0.3771, 0.5419]], "relaxed_in": "r²SCAN+rVV10", "starting_structure": "a measured one from the Crystallography Open Database"}, "values": {"electron_frohlich_coupling": 1.71, "electron_polaron_binding_meV": 27, "electron_polaron_mass_m_e": 0.63, "hole_frohlich_coupling": 1.66, "hole_polaron_binding_meV": 26, "hole_polaron_mass_m_e": 0.59, "mean_longitudinal_polar_phonon_meV": 16}, "ground_state": {"method": "r²SCAN+rVV10", "program": "dft", "energy_above_hull_meV_per_atom": 0, "magnetic_order": "none"}, "notes_on_the_results": {"notes": ["ε∞ is 6.11 and ε₀ is 11.8, and 1/ε∞ − 1/ε₀, as a mean over directions, is 0.0773. The longitudinal polar modes that screen most lie between 10 and 21 meV.", "Electrons, at the zone-boundary point k = (0, 1, 0): the conductivity mass is 0.41, and α uses ⟨√m⟩² = 0.55. Summed over the polar modes, α is 1.71, and with a mean phonon of 15 meV the length √(ħ/2mω) is 21.2 Å. The polaron is bound by 27.0 meV, and its mass is 0.63. With the band's anisotropy, the coupling is taken to add to the polaron's mass as α = 2.29 would in a round band. By direction and band, the masses run from about 0.18 to 2.0 or more, so one mass stands for them only roughly.", "Holes, at Γ: the conductivity mass is 0.38, and α uses ⟨√m⟩² = 0.52. Summed over the polar modes, α is 1.66, and with a mean phonon of 15 meV the length √(ħ/2mω) is 21.8 Å. The polaron is bound by 26.3 meV, and its mass is 0.59. With the band's anisotropy, the coupling is taken to add to the polaron's mass as α = 2.32 would in a round band. By direction and band, the masses run from about 0.16 to 1.7 or more, so one mass stands for them only roughly."]}, "run_times": {"this_property": ["r²SCAN+rVV10 finite-difference Γ-point phonons with their ground state (12 atoms, 48 k-points): 98 s on 16 vCPUs (AMD EPYC).", "r²SCAN DFPT permittivity and Born charges with their ground state (12 atoms, 48 k-points, 216-point k-mesh for the density and further k-points of its own for the field's response): 5.1 min on 16 vCPUs (Intel Xeon).", "r²SCAN+rVV10 single point with band energies, 2 runs (12 atoms, 24 k-points, bands at 56 k-points): 13 to 14 s each on 16 vCPUs (AMD EPYC).", "Together these used 1.9 vCPU-hours."]}}